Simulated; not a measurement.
{"formula": "FeTiTaO6", "space_group": "P4_2nm", "property": "orbital make-up of the electronic states", "method": {"name": "r²SCAN+U (U = 2.5 eV on Fe and 1.4 eV on Ti), with Löwdin's projections of the states", "program": "our DFT code", "known_error": "In our tests on eleven compounds of Cr to Ni, VASP's U, which acts on other orbitals than our DFT code's, gave the d states 1 to 9 points more of the valence edge, in one made the lowest empty state another band's, and moved the d states' centre up by up to 0.4 eV and the anion's p down by up to 0.6 in the five where those were compared, while another choice of orbitals often changes a share by 10 to 60% of itself."}, "notes": ["Our DFT code projects the states on free atoms' orbitals, made orthogonal by Löwdin's method, and our own script averages over energy, so counts and shares are approximate.", "A shell's centre is the mean energy of the middle 80% of its filled states, over all its element's atoms, and its marks are the means around their 10% and 90% points. Its count includes its share of the bonds, so a formally empty shell has one too.", "What a shell has below the lowest energy that is counted, as in the 2s bands of N, O and F, is left out, so its count can be short.", "Energies are from the valence-band top, and states are counted down to −12 eV. A shell may have gaps between its marks, so its centre is a mean and needn't be a level. Weight in a distant band can pull a mark far out, and the centre too.", "The U lowers the filled states of the shell that it acts on and raises the empty ones, so these figures depend on its size.", "The shares of the highest filled and the lowest empty state are means over any states that are degenerate with them. Those within 0.3 eV can differ, since a flatter band nearby can outweigh that state.", "The rest of the states lies in shells that aren't named, such as most elements' outer s, or in no orbital, as between the atoms. Most metals' empty p shells aren't projected on, so their neighbours' counts and shares take in part of that weight.", "These states are calculated without spin–orbit coupling, which would split Ta 5d.", "The remaining notes are on the crystal's structure and ground state.", "In our tests on oxides, the gap in r²SCAN with a U missed measured ones by 0.5 eV on average, and was about as often too wide as too narrow.", "r²SCAN+U can choose the wrong magnetic order, or give one to a crystal that really has none."], "structure": {"cell": {"a": 4.654, "c": 9.057}, "sites": [["Fe", "2a", 0, 0, 0], ["Ti", "2a", 0, 0, 0.3319], ["Ta", "2a", 0, 0, 0.6661], ["O", "4c", 0.1928, 0.1928, 0.4977], ["O", "4c", 0.1971, 0.1971, 0.1698], ["O", "4c", 0.2004, 0.2004, 0.8282]], "relaxed_in": "r²SCAN+U (U = 2.5 eV on Fe and 1.4 eV on Ti)", "starting_structure": "a calculated one from the Materials Project"}, "values": {"filled_shells": {"Fe 3d": {"electrons_per_atom": 5.6, "centre_eV": -5.9, "lower_mark_eV": -7.0, "upper_mark_eV": -2.0}, "Ti 3d": {"electrons_per_atom": 1.8, "centre_eV": -3.56, "lower_mark_eV": -5.4, "upper_mark_eV": -1.5}, "Ta 5d": {"electrons_per_atom": 2.3, "centre_eV": -4.12, "lower_mark_eV": -5.7, "upper_mark_eV": -1.9}, "O 2p": {"electrons_per_atom": 5.0, "centre_eV": -2.78, "lower_mark_eV": -5.2, "upper_mark_eV": -0.8}}, "shares_within_0.3_eV_of_the_valence_band_top_percent": {"O 2p": 90, "Fe 3d": 7, "Ti 3d": 1, "Ta 5d": 1, "the rest": 2}, "shares_within_0.3_eV_of_the_conduction_band_bottom_percent": {"Fe 3d": 77, "Ti 3d": 11, "O 2p": 6, "Ta 5d": 4, "the rest": 1}, "shares_of_the_highest_filled_state_percent": {"O 2p": 98, "Fe 3d": 1}, "shares_of_the_lowest_empty_state_percent": {"Fe 3d": 70, "Ti 3d": 19, "Ta 5d": 8, "O 2p": 2, "the rest": 1}}, "ground_state": {"method": "r²SCAN+U", "program": "our DFT code", "energy_above_hull_meV_per_atom": 14, "magnetic_order": "antiferromagnetic"}, "run_times": {"this_property": ["Our DFT code, r²SCAN+U single point with density of states (36 atoms, 54 k-points, 432-point k-mesh for the density of states, spin-polarised): 5.6 min on 16 vCPUs (AMD EPYC)."]}}